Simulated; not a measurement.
{"formula": "P4O10", "space_group": "R3c", "property": "relaxed structure and ground state", "method": {"name": "vdW-DF-cx", "program": "VASP 6.6.1", "in_general": "The crystal is relaxed with density functional theory in VASP, a plane-wave PAW code, using vdW-DF-cx, a nonlocal van der Waals functional, with spin. DFT starts from a learned potential's guess (PET-MAD or PET-OMat) where that lies near the starting structure, and from the starting structure too where the guess goes far. A few collinear magnetic orders are tried wherever a moment survives, and the relaxation keeps the starting symmetry unless such an order lowers it. All this is at 0 K, for perfectly ordered crystals, without zero-point energy, spin–orbit coupling or a Hubbard U. VASP gives the energies, forces and stresses, and our own optimiser moves the atoms and the cell, with the stress corrected for the finite cutoff."}, "notes": ["Its formula, as written here, counts as 2 formula units."], "values": {"volume_Å3_per_atom": 14.82, "density_g_per_cm3": 2.27, "formation_energy_eV_per_atom": -1.972, "band_gap_eV": 5.65, "least_direct_gap_eV": 5.67, "magnetic_order": "none"}, "structure": {"cell": {"a": 10.252, "c": 13.675}, "sites": [["P", "6a", 0, 0, 0], ["P", "18b", 0.0089, 0.1633, 0.1689], ["O", "6a", 0, 0, 0.394], ["O", "18b", 0.0101, 0.1466, 0.0515], ["O", "18b", 0.0161, 0.3001, 0.2042], ["O", "18b", 0.1458, 0.0081, 0.7016]], "relaxed_in": "vdW-DF-cx", "starting_structure": "a measured one from the Crystallography Open Database", "before_relaxation": {"space_group": "R3c", "cell": {"a": 10.229, "c": 13.526}, "sites": [["P", "6a", 0, 0, 0], ["P", "18b", 0.0152, 0.1641, 0.1688], ["O", "6a", 0, 0, 0.3883], ["O", "18b", 0.0169, 0.1468, 0.0515], ["O", "18b", 0.0275, 0.2974, 0.207], ["O", "18b", 0.1417, 0.0169, 0.7004]]}}, "measured": ["Measured at an unlisted temperature: a = 10.229 Å and c = 13.526 Å (Cruickshank, Acta Crystallographica 17, 677, 1964; COD 2310555). The relaxed volume is 1.6% larger. In the measured cell, the relaxed fractional coordinates put every atom within 0.14 Å of its measured place."], "notes_on_the_results": {"notes": ["Relaxed P₄O₁₀ (its formula unit is taken as P₂O₅): space group R3c, 28 atoms in the primitive cell, 14.82 Å³ per atom, 2.27 g/cm³", "Neighbours: P1 has 4 O (1 at 1.45 and 3 at 1.62 Å). P2 has 4 O (1 at 1.45, 2 at 1.61 and 1 at 1.62 Å). O1 has 1 P at 1.45 Å. O2 has 2 P at 1.62 Å (122° apart). O3 has 1 P at 1.45 Å. O4 has 2 P at 1.61 Å (122° apart).", "The strongest bonds, judged by their lengths, form separate P₄O₁₀ groups, and the shortest contact between those is O–O at 2.99 Å.", "DFT ends in this structure both from the starting structure and from a learned potential's guess.", "Formation energy: −1.972 eV per atom, from black P (space group Cmce; measured enthalpies usually start from red P or else from white P, which lies higher) and O₂ molecules.", "Magnetism: no moments survive from a start with parallel spins.", "Band gap (vdW-DF-cx): 5.65 eV, indirect, from a point near k = (0, 0.52, 0.2) to Γ. The least direct gap is 5.67 eV, at Γ. Here k is in the reciprocal axes of the conventional cell."]}, "run_times": {"this_calculation": ["VASP, vdW-DF-cx single point, 2 runs (28 atoms, 3×3×3 k-mesh, spin-polarised, light settings): 79 to 84 s each on 32 vCPUs.", "The learned potential PET-OMat, finite-difference Hessian to precondition DFT's relaxation, 3 runs (28 atoms): 9 s each on 4 vCPUs (Intel Xeon), summing to 27 s.", "VASP, vdW-DF-cx relaxation, 3 runs (28 atoms): from 3.0 min (54 k-points, 3 steps) to 5.5 min (3×3×3 k-mesh, 9 steps) on 32 vCPUs (Intel Xeon), summing to 14 min.", "VASP, vdW-DF-cx single point with band energies (28 atoms, 3×3×3 k-mesh, bands at 38 k-points): 2.6 min on 32 vCPUs (AMD EPYC).", "Together these used 10 vCPU-hours."]}}